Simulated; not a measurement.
{"formula": "AlSiP", "space_group": "P3m1", "property": "point defect", "of": {"defect": "interstitial H"}, "method": {"name": "DD-RSH-CAM supercell at one k-point, with the atoms held where r²SCAN left them after a search in PBEsol, and corrected for its size", "program": "VASP 6.6.1, with our DFT code for the band gap and the permittivities, and pydefect 0.10.1 for the correction", "known_error": "Hydrogen's levels were 0.13 eV from measured ones on average in eight semiconductors."}, "notes": ["Charges from +1 to −1 were calculated, in a supercell of 54 atoms whose images lie 11.6 Å apart. There, at one mean-value k-point, away from Γ, VASP relaxed 15 defect structures with PBEsol, and then, with r²SCAN, the best at each charge that the defect held. A relaxation stops, often at its first step in the second functional, once it is predicted to gain under 4 meV more in the first or 8 meV in the second, and that gain is counted. One that runs out of steps may have up to 50 meV left. The size correction (after Kumagai and Oba) uses a static permittivity of 10.3 to 10.5 by axis.", "Only its likeliest places were calculated, so a lower one may have been missed. Only the nearest neighbours are listed, so longer bonds may be left out.", "The remaining notes are on the crystal's structure and ground state.", "The gap in r²SCAN is typically 20 to 30% too narrow, by our tests."], "values": {"host_band_gap_eV": 1.73, "stable_charges": [1, -1], "transition_levels": [{"charges": "+1/-1", "above_valence_band_eV": 1.29, "below_conduction_band_eV": 0.44}]}, "structure": {"cell": {"a": 3.865, "c": 9.527}, "sites": [["Al", "1a", 0, 0, 0], ["Al", "1b", "1/3", "2/3", 0.3331], ["Si", "1a", 0, 0, 0.7401], ["Si", "1c", "2/3", "1/3", 0.6586], ["P", "1b", "1/3", "2/3", 0.0863], ["P", "1c", "2/3", "1/3", 0.4181]], "relaxed_in": "r²SCAN", "starting_structure": "a calculated one from the Alexandria database"}, "ground_state": {"method": "r²SCAN", "program": "our DFT code", "energy_above_hull_meV_per_atom": 58, "magnetic_order": "none"}, "notes_on_the_results": {"notes": ["VASP then ran DD-RSH-CAM on two of the defect's structures and on the perfect cell, with the atoms held. Those are the states that were stable in r²SCAN or might become so, and the hybrid hasn't tested any other charge. The valence-band top is the perfect cell's highest level, moved by r²SCAN's step from its k-point to the true top, and the gap of 1.7 eV is DD-RSH-CAM's by our DFT code. DD-RSH-CAM's share of exact exchange falls from 100% at short range to 11% at long range, which is the inverse of the crystal's electronic permittivity, and is half way between at 0.4 Å.", "As the Fermi level rises through the gap, the defect's charge goes from +1 to −1. (+1/−1) lies 1.29 eV above the valence-band top and 0.44 eV below the conduction-band bottom. It takes more than one electron at once (negative U), and there the charge 0 lies 0.39 eV higher by a hydrogen-like estimate.", "Counting from the valence-band top, the study from r²SCAN's energies, in HSE06's gap of 1.7 eV, has (+1/−1) at 1.20 eV. That puts (+1/−1) 0.46 eV below HSE06's conduction-band bottom.", "At a charge of +1, it has 1 Si at 1.51 Å and 1 Al at 1.73 Å. At a charge of −1, it has 3 Al at 1.90 to 2.18 Å."]}, "run_times": {"this_property": ["Our DFT code, r²SCAN DFPT permittivity and Born charges with their ground state (6 atoms, 144 k-points, 576-point k-mesh for the density and further k-points of its own for the field's response): 49 s on 4 vCPUs (AMD EPYC).", "Our DFT code, RPA@r²SCAN dielectric matrix at one q-point with its ground state (6 atoms, 4 k-points, 1,106 empty bands, 150 eV screening cutoff): 8 s on 16 vCPUs (AMD EPYC).", "Our DFT code, DD-RSH-CAM single point (6 atoms, 144 k-points): 22 s on 16 vCPUs (AMD EPYC).", "Our DFT code, DD-RSH-CAM's screened stand-in single point with band energies (6 atoms, 144 k-points, bands at 1 k-point): 27 s on 16 vCPUs (AMD EPYC).", "Our DFT code, r²SCAN single point (6 atoms, 72 k-points): 5 s on 4 vCPUs (AMD EPYC).", "Our DFT code, HSE06 single point with band energies (6 atoms, 144 k-points, bands at 1 k-point): 23 s on 16 vCPUs (AMD EPYC).", "Our DFT code, r²SCAN single point with band energies (6 atoms, 144 k-points, bands at 4 k-points): 4 s on 4 vCPUs (AMD EPYC).", "Our DFT code, r²SCAN DFPT Γ-point phonons, permittivity and Born charges with their ground state (6 atoms, 144 k-points, 576-point k-mesh for the density and further k-points of its own for the field's response): 17 s on 16 vCPUs (AMD EPYC).", "pydefect, finite-size charge corrections, 17 runs: 2 to 3 s each on 4 vCPUs (AMD EPYC), summing to 37 s.", "Its runs, timed or not, include those on the perfect crystal, and the semilocal search for the defect's structures."]}}